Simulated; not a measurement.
{"formula": "MgZrZnGa", "space_group": "Pmmm", "property": "plasma frequency and Fermi velocity", "method": {"name": "r²SCAN", "program": "The DFT code and BoltzTraP2 26.3.1", "known_error": "In our tests on 28 metals, its plasma frequencies missed the measured ones by 13% in the median and were mostly too high, most of all in the magnets Fe and FeSn, at 1.7 and 2.6 times the measured."}, "notes": ["BoltzTraP2 interpolated the bands from 468 irreducible k-points. The sums over the Fermi surface are at 300 K, without spin–orbit coupling. The plasma frequency is Drude's, unscreened. All electrons are taken to have one mean free path λ, which isn't calculated. Correlations that make electrons heavier are left out."], "structure": {"cell": {"a": 3.939, "b": 4.164, "c": 4.326}, "sites": [["Mg", "1a", 0, 0, 0], ["Zr", "1g", 0, 0.5, 0.5], ["Zn", "1f", 0.5, 0.5, 0], ["Ga", "1d", 0.5, 0, 0.5]], "relaxed_in": "r²SCAN", "starting_structure": "a calculated one from the Alexandria database"}, "values": {"plasma_frequency_eV": 4.65, "rms_fermi_velocity_1e5_m_per_s": 6.49, "resistivity_times_mean_free_path_1e-16_ohm_m2": 16.1, "lowest_plasma_frequency_eV": 4.11, "highest_plasma_frequency_eV": 5.11, "resistivity_times_mean_free_path_along_best_axis_1e-16_ohm_m2": 13.7, "resistivity_times_mean_free_path_along_worst_axis_1e-16_ohm_m2": 19.8}, "ground_state": {"method": "r²SCAN", "program": "dft", "energy_above_hull_meV_per_atom": 24, "magnetic_order": "none"}, "notes_on_the_results": {"notes": ["The plasma frequency is 5.11 eV along a, 4.68 along b and 4.11 along c, with a root mean square of 4.65. On their own k-mesh, these sums have 0.35 states per eV and atom at the Fermi level.", "The resistivity times λ is 13.7 × 10⁻¹⁶ Ω m² along a, 15.8 along b and 19.8 along c, with a harmonic mean of 16.1."]}, "run_times": {"this_property": ["r²SCAN single point with band energies, 3 runs (4 atoms, 640 k-points): from 8 s (bands at 180 k-points) to 13 s (bands at 320 k-points) on 4 vCPUs (AMD EPYC), summing to 34 s.", "BoltzTraP2, band interpolation and Boltzmann transport, 2 runs (4 atoms, 4 bands): 7 s (468 irreducible k-points) and 8 s (180 irreducible k-points) on 4 vCPUs (AMD EPYC).", "Together these used 3.3 vCPU-minutes."]}}